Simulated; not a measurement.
{"formula": "C24H26N4O14Zn", "space_group": "P-1", "property": "electric field gradients and quadrupole couplings", "method": {"name": "r²SCAN+rVV10", "program": "dft", "known_error": "In our tests on 74 crystals, 83 quadrupole couplings of various elements lay typically 10% from the measured ones, and within 25% four times in five, though small ones can be far off."}, "notes": ["The gradients are for atoms at rest. Vzz is the tensor's principal value of largest size. A coupling is the size of eQVzz/h, for the isotope's tabulated quadrupole moment Q (Stone, IAEA, INDC(NDS)-0833, 2021). A site's number counts its element's sites in the structure's order.", "Our tests had no ²H, and no ¹⁴N in a molecule. Where water or a CH₃, NH₃ or NH₄ group turns, a measured coupling is an average, and can be far smaller."], "caution": "Some of these results are doubtful; see the notes after them.", "structure": {"cell": {"a": 6.929, "b": 6.658, "c": 15.133, "alpha": 98.99, "beta": 91.06, "gamma": 113.67}, "sites": [["N", "2i", 0.1062, 0.2859, 0.8546], ["N", "2i", 0.488, 0.7603, 0.5202], ["H", "2i", 0.0866, 0.7036, 0.5102], ["H", "2i", 0.1363, 0.3154, 0.361], ["H", "2i", 0.1724, 0.8064, 0.3411], ["H", "2i", 0.2045, 0.7708, 0.1742], ["H", "2i", 0.179, 0.2371, 0.6026], ["H", "2i", 0.2491, 0.5567, 0.0011], ["H", "2i", 0.3052, 0.8093, 0.036], ["H", "2i", 0.3003, 0.2071, 0.1155], ["H", "2i", 0.4006, 0.8351, 0.8222], ["H", "2i", 0.4277, 0.1938, 0.0272], ["H", "2i", 0.4207, 0.3458, 0.8786], ["H", "2i", 0.3841, 0.1825, 0.3063], ["H", "2i", 0.4828, 0.3296, 0.7154], ["Zn", "1a", 0, 0, 0], ["C", "2i", 0.013, 0.2359, 0.185], ["C", "2i", 0.0371, 0.7739, 0.2953], ["C", "2i", 0.0291, 0.7181, 0.6502], ["C", "2i", 0.0602, 0.7558, 0.2044], ["C", "2i", 0.1194, 0.7583, 0.7378], ["C", "2i", 0.1512, 0.7262, 0.5785], ["C", "2i", 0.1575, 0.2523, 0.6736], ["C", "2i", 0.2986, 0.3166, 0.8264], ["C", "2i", 0.3324, 0.8013, 0.7536], ["C", "2i", 0.3267, 0.3014, 0.736], ["C", "2i", 0.3615, 0.7621, 0.5958], ["C", "2i", 0.4541, 0.7972, 0.6823], ["O", "2i", 0.0883, 0.8478, 0.8918], ["O", "2i", 0.0793, 0.2964, 0.9412], ["O", "2i", 0.2093, 0.308, 0.2022], ["O", "2i", 0.3078, 0.1077, 0.0602], ["O", "2i", 0.3638, 0.6978, 0.0304], ["O", "2i", 0.3338, 0.2321, 0.4652], ["O", "2i", 0.4114, 0.7507, 0.4449]], "relaxed_in": "r²SCAN+rVV10", "starting_structure": "a measured one from the Crystallography Open Database"}, "values": {"sites": {"N1": {"Vzz_1e21_V_per_m2": 4.29, "asymmetry": 0.18, "Vzz_axis": "towards a neighbouring O", "isotope": "14N", "quadrupole_coupling_size_MHz": 2.12, "highest_NQR_line_MHz": 1.68}, "N2": {"Vzz_1e21_V_per_m2": -2.69, "asymmetry": 0.01, "Vzz_axis": "at 62° to its shortest bond (to O)", "isotope": "14N", "quadrupole_coupling_size_MHz": 1.33, "highest_NQR_line_MHz": 1.0}, "H1": {"Vzz_1e21_V_per_m2": 2.9, "asymmetry": 0.04, "isotope": "2H", "quadrupole_coupling_size_MHz": 0.2, "highest_NQR_line_MHz": 0.152}, "H2": {"Vzz_1e21_V_per_m2": 2.85, "asymmetry": 0.04, "isotope": "2H", "quadrupole_coupling_size_MHz": 0.197, "highest_NQR_line_MHz": 0.15}, "H3": {"Vzz_1e21_V_per_m2": 2.84, "asymmetry": 0.06, "isotope": "2H", "quadrupole_coupling_size_MHz": 0.196, "highest_NQR_line_MHz": 0.15}, "H4": {"Vzz_1e21_V_per_m2": 2.79, "asymmetry": 0.09, "isotope": "2H", "quadrupole_coupling_size_MHz": 0.193, "highest_NQR_line_MHz": 0.149}, "H5": {"Vzz_1e21_V_per_m2": 2.79, "asymmetry": 0.05, "isotope": "2H", "quadrupole_coupling_size_MHz": 0.193, "highest_NQR_line_MHz": 0.147}, "H6": {"Vzz_1e21_V_per_m2": 3.31, "asymmetry": 0.1, "isotope": "2H", "quadrupole_coupling_size_MHz": 0.229, "highest_NQR_line_MHz": 0.177}, "H7": {"Vzz_1e21_V_per_m2": 3.81, "asymmetry": 0.08, "isotope": "2H", "quadrupole_coupling_size_MHz": 0.264, "highest_NQR_line_MHz": 0.203}, "H8": {"Vzz_1e21_V_per_m2": 2.7, "asymmetry": 0.13, "isotope": "2H", "quadrupole_coupling_size_MHz": 0.187, "highest_NQR_line_MHz": 0.146}, "H9": {"Vzz_1e21_V_per_m2": 2.8, "asymmetry": 0.03, "isotope": "2H", "quadrupole_coupling_size_MHz": 0.193, "highest_NQR_line_MHz": 0.147}, "H10": {"Vzz_1e21_V_per_m2": 2.84, "asymmetry": 0.12, "isotope": "2H", "quadrupole_coupling_size_MHz": 0.196, "highest_NQR_line_MHz": 0.153}, "H11": {"Vzz_1e21_V_per_m2": 2.62, "asymmetry": 0.09, "isotope": "2H", "quadrupole_coupling_size_MHz": 0.181, "highest_NQR_line_MHz": 0.14}, "H12": {"Vzz_1e21_V_per_m2": 2.82, "asymmetry": 0.04, "isotope": "2H", "quadrupole_coupling_size_MHz": 0.195, "highest_NQR_line_MHz": 0.148}, "H13": {"Vzz_1e21_V_per_m2": 2.86, "asymmetry": 0.05, "isotope": "2H", "quadrupole_coupling_size_MHz": 0.197, "highest_NQR_line_MHz": 0.151}, "Zn": {"Vzz_1e21_V_per_m2": 4.31, "asymmetry": 0.4, "isotope": "67Zn", "quadrupole_coupling_size_MHz": 12.7, "highest_NQR_line_MHz": 3.7}, "C1": {"Vzz_1e21_V_per_m2": 3.61, "asymmetry": 0.27}, "C2": {"Vzz_1e21_V_per_m2": 3.04, "asymmetry": 0.18}, "C3": {"Vzz_1e21_V_per_m2": 3.48, "asymmetry": 0.16}, "C4": {"Vzz_1e21_V_per_m2": -2.97, "asymmetry": 0.2}, "C5": {"Vzz_1e21_V_per_m2": 3.21, "asymmetry": 0.25}, "C6": {"Vzz_1e21_V_per_m2": 3.13, "asymmetry": 0.28}, "C7": {"Vzz_1e21_V_per_m2": 3.47, "asymmetry": 0.07}, "C8": {"Vzz_1e21_V_per_m2": -3.33, "asymmetry": 0.27}, "C9": {"Vzz_1e21_V_per_m2": 3.43, "asymmetry": 0.12}, "C10": {"Vzz_1e21_V_per_m2": 3.27, "asymmetry": 0.19}, "C11": {"Vzz_1e21_V_per_m2": -3.19, "asymmetry": 0.66}, "C12": {"Vzz_1e21_V_per_m2": 3.37, "asymmetry": 0.31}, "O1": {"Vzz_1e21_V_per_m2": -12.1, "asymmetry": 0.73, "isotope": "17O", "quadrupole_coupling_size_MHz": 7.5, "highest_NQR_line_MHz": 2.07}, "O2": {"Vzz_1e21_V_per_m2": 26.6, "asymmetry": 0.46, "isotope": "17O", "quadrupole_coupling_size_MHz": 16.5, "highest_NQR_line_MHz": 4.76}, "O3": {"Vzz_1e21_V_per_m2": -12.8, "asymmetry": 0.46, "isotope": "17O", "quadrupole_coupling_size_MHz": 7.89, "highest_NQR_line_MHz": 2.28}, "O4": {"Vzz_1e21_V_per_m2": -10.8, "asymmetry": 0.83, "isotope": "17O", "quadrupole_coupling_size_MHz": 6.66, "highest_NQR_line_MHz": 1.81}, "O5": {"Vzz_1e21_V_per_m2": -12.8, "asymmetry": 0.87, "isotope": "17O", "quadrupole_coupling_size_MHz": 7.92, "highest_NQR_line_MHz": 2.14}, "O6": {"Vzz_1e21_V_per_m2": -22.1, "asymmetry": 0.68, "isotope": "17O", "quadrupole_coupling_size_MHz": 13.7, "highest_NQR_line_MHz": 3.81}, "O7": {"Vzz_1e21_V_per_m2": -22.1, "asymmetry": 0.68, "isotope": "17O", "quadrupole_coupling_size_MHz": 13.7, "highest_NQR_line_MHz": 3.82}}}, "ground_state": {"method": "r²SCAN+rVV10", "program": "dft", "energy_above_hull_meV_per_atom": 317, "magnetic_order": "none"}, "notes_on_the_results": {"notes": ["By Löwdin's projections, N1's p orbital along the axis of Vzz holds 1.03 electrons, and the two across it 1.27 each on average; N2's p orbital along the axis of Vzz holds 1.13 electrons, and the two across it 1.06 each on average. These counts move charge from anions to cations, so they compare only between sites with like neighbours, and to about 0.03 electron. In our tests such counts followed large changes of a gradient, but not always those of about 10%.", "Where the asymmetry is near 1, Vzz's sign and axis say little.", "The remaining notes are on the crystal's structure and ground state.", "Its volume ends 8% smaller and its cell's b ends 8% shorter than in the measured structure from which it began. The calculation leaves out thermal and zero-point expansion.", "In our tests on crystals of molecules, so narrow a gap in r²SCAN+rVV10 was typically 25 to 40% narrower than HSE06's, which may itself be too narrow."]}, "run_times": {"this_property": ["r²SCAN+rVV10 single point with electric field gradients (69 atoms, 60 k-points): 48 s on 16 vCPUs (Intel Xeon).", "r²SCAN+rVV10 single point (69 atoms, 60 k-points): 66 s on 16 vCPUs (Intel Xeon).", "Together these used 30 vCPU-minutes."]}}